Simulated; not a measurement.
{"formula": "Tl2CdMnF6", "space_group": "Fm-3m", "property": "magnetic ordering temperature, exchange couplings and magnons", "method": {"name": "r²SCAN+U (U = 1.7 eV on Mn) fit to collinear orders' energies, with a classical Monte Carlo", "program": "The DFT code and UppASD 6.0.2", "known_error": "On oxides and fluorides with a U it was mostly too low, and came within a quarter of the measured ordering temperature for 7 of 9 in our first test but only 1 of 11 in a second, where it gave 0.1 to 2 times the measured one, and it was far too high for a ferromagnetic iodide."}, "notes": ["The couplings are from the energies of collinear orders, with the relaxed crystal held. 10 runs were made, in cells of up to 40 atoms. The k-meshes have 16 to 36 points.", "The magnons are from linear spin-wave theory without anisotropy.", "The Curie–Weiss temperature is much rougher than an ordering temperature, and can have the wrong sign where couplings compete.", "A coupling's neighbours are the number of such pairs that an atom of its first site has, on average.", "With the same couplings, quantum spins S would have mean-field and Curie–Weiss temperatures (S + 1)/S times as large as these classical ones.", "With a U the couplings and magnons may still be too strong. Classical spins order too low, which can hide that in the temperature.", "The values leave out spin–orbit coupling.", "The remaining notes are on the crystal's structure and ground state.", "In our tests on five chlorides and bromides, the gap in r²SCAN with a U was up to 1.5 eV too narrow. We have tested no fluoride, whose gap may be several eV too narrow.", "With spin–orbit coupling a gap in r²SCAN+U is usually too narrow, so it needn't be nearer the real one than the gap without.", "r²SCAN+U can choose the wrong magnetic order, or give one to a crystal that really has none."], "caution": "Some of these results are doubtful; see the notes after them.", "values": {"neel_temperature_K": 3.7, "mean_field_temperature_K": 9.5, "curie_weiss_temperature_K": -26, "model_keeps_the_order": true, "magnon_bandwidth_meV": 1.9, "fastest_magnon_speed_km_per_s": 1.2, "slowest_magnon_speed_km_per_s": 0.25, "mean_spins_with_what_they_induce_μB": {"Mn": 5.0}, "chief_couplings": [{"pair": "Mn–Mn", "distance_Å": 6.11, "neighbours": 12, "spins": "67% opposed", "J_meV": -0.57}, {"pair": "Mn–Mn", "distance_Å": 8.65, "neighbours": 6, "spins": "parallel", "J_meV": 0.03}]}, "structure": {"cell": {"a": 8.646}, "sites": [["Tl", "8c", 0.25, 0.25, 0.25], ["Cd", "4a", 0, 0, 0], ["Mn", "4b", 0.5, 0.5, 0.5], ["F", "24e", 0.2567, 0, 0]], "relaxed_in": "r²SCAN+U (U = 1.7 eV on Mn)", "starting_structure": "a calculated one from the Alexandria database"}, "ground_state": {"method": "r²SCAN+U", "program": "dft", "energy_above_hull_meV_per_atom": 0, "magnetic_order": "antiferromagnetic"}, "notes_on_the_results": {"notes": ["They are fitted to E = −Σ J e·e over pairs of unit vectors, so a positive J favours parallel spins. There are 2 couplings, out to 8.6 Å, which take in those of longer bonds. The fit misses the energies by 0.00 meV per spin, where those energies span 4.6 meV per spin.", "All of one atom's couplings add up to: Mn +2.45 meV. In such a sum each counts as positive where it favours this order. In the model, parallel spins lie 4.6 meV per spin above this order, with the structure held.", "In the model this order is stable against every small turn, so no spiral, canting or other order lies lower.", "Couplings that oppose this order cancel 48% of those that favour it. The Monte Carlo's figure is sensitive to errors in that share."]}, "run_times": {"this_property": ["r²SCAN+U single point, 6 runs (spin-polarised): from 20 s (20 atoms, 36 k-points) to 50 s (40 atoms, 16 k-points) on 4 vCPUs (Intel Xeon), summing to 3.0 min.", "r²SCAN+U single point, 4 runs (40 atoms, spin-polarised): from 7 s to 33 s (both of those: 18 k-points) on 16 vCPUs, summing to 80 s.", "UppASD, classical Heisenberg Monte Carlo temperature scan with the model's ground state and spin waves (2 spins and 18 couplings per cell, supercells of some thousands of spins): 25 s on 16 vCPUs (AMD EPYC).", "Together these used 40 vCPU-minutes."]}}